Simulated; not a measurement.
{"formula": "GdBiBr6", "space_group": "C2", "property": "magnetic ground state among collinear orders", "method": {"name": "r²SCAN+rVV10", "program": "dft", "known_error": "On compounds whose moments are Gd's in our tests, it told rightly whether a magnet has a net moment or is an antiferromagnet in 74 of 88, and gave a net moment to 14 of the 68 antiferromagnets. Its competing phases and elements may have used any of our builds. Put on one zero, their energies agreed within 0.13 meV per atom in nine of ten, but about one magnetic run in fifty ended in another state."}, "notes": ["The moments are spins alone, and a site's is that within a sphere whose radius is about 0.4 of its atom's shortest bond.", "The values with spin–orbit coupling rest on a further run, with no atom moved and the spins started along c. All the others leave it out.", "Without spin–orbit coupling, the gap in r²SCAN+rVV10 of a compound of Pb, Bi or Po can be far wider than the real one, as it is in PbTe and Bi₂Te₃.", "With spin–orbit coupling a gap in r²SCAN+rVV10 is usually too narrow, so it needn't be nearer the real one than the gap without."], "caution": "Some of these results are doubtful; see the notes after them.", "values": {"magnetic_order": "ferromagnetic", "kind_of_order_is_decided_in_this_method": false, "net_moment_μB_per_formula_unit": 7.0, "magnetisation_T": 0.29, "site_moments_μB": {"Gd": 6.97}, "with_spin_orbit": {"sizes_of_spin_moments_μB": {"Gd": 6.95}, "net_spin_moment_μB_per_formula_unit": 6.98}, "without_it_on_the_same_k_points": {"sizes_of_spin_moments_μB": {"Gd": 6.97}, "net_spin_moment_μB_per_formula_unit": 7.0}}, "structure": {"cell": {"a": 7.165, "b": 12.389, "c": 6.781, "beta": 110.47}, "sites": [["Gd", "2a", 0, 0, 0], ["Bi", "2a", 0, 0.6673, 0], ["Br", "4c", 0.2426, 0.0036, 0.7485], ["Br", "4c", 0.2378, 0.8358, 0.2579], ["Br", "4c", 0.2482, 0.661, 0.7477]], "relaxed_in": "r²SCAN+rVV10", "starting_structure": "a calculated one from the Open Quantum Materials Database"}, "ground_state": {"method": "r²SCAN+rVV10", "program": "dft", "energy_above_hull_meV_per_atom": 13}, "notes_on_the_results": {"notes": ["The lowest orders that were compared lie within 1 meV per magnetic atom of each other, so in this method the crystal would order only below about 10 K, if at all, unless other pairs of spins couple more strongly.", "The magnetic order is undecided, since the lowest states are too close to rank with confidence. One of them has opposed spins and no net moment, and the values are for another.", "This is the lowest state found from six collinear starts. With the full k-points, and relaxed only where that promised a gain, the best other state, in which the share of Gd–Gd pairs that are opposed is all at 6.78 Å and 2/3 at 7.16 Å, lies within 0.1 meV per Gd of it."]}}